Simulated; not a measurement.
{"formula": "KY(BH4)4", "space_group": "Cmcm", "property": "phonon spectrum", "method": {"name": "harmonic phonons by finite displacements in r²SCAN", "program": "Our DFT code for the forces and phonopy 4.13 for the interpolation, with our own scripts for the force constants and sums", "known_error": "In our tests of r²SCAN, 11 of 136 crystals with a measured structure had an imaginary mode, and in 7 crystals whose lowest mode was at 20i to 73i cm⁻¹, VASP's lay within 9 cm⁻¹ of it."}, "notes": ["The force constants are from frozen waves at 6 distinct wavevectors, on a superlattice that is at least 15 Å across.", "The LO–TO splitting is from Born charges and ε∞ found by perturbation theory in our DFT code with r²SCAN.", "The optical frequencies at Γ are without the shift of the longitudinal modes.", "The zone's boundary is listed only where a wave doubles the cell.", "The dispersion's lines are in the reciprocal axes of the conventional cell, and run from Γ up to the wave that doubles the primitive cell. A point with * is interpolated, which is least sure for the lowest branches, and can make a real mode imaginary. At ζ = 0 the longitudinal modes have their shift for that direction. Only the lowest and the highest modes are listed, and … stands for the rest.", "A negative frequency is an imaginary one.", "Wavevectors q are in the reciprocal axes of the conventional cell. After ≡ comes the shortest equivalent one.", "The remaining notes are on the crystal's structure and ground state.", "The gap in r²SCAN is typically 20 to 30% too narrow, by our tests."], "caution": "Some of these results are doubtful; see the notes after them.", "values": {"has_imaginary_modes": true, "most_imaginary_frequency_cm-1": -110, "most_imaginary_at": "q = (1, 0, 0) ≡ (0, 1, 0)", "highest_frequency_cm-1": 2588, "optical_frequencies_at_gamma_cm-1": [-100, -77, 37, 38, 39, 41, 52, 57, 73, 79, 81, 92, 93, 110, 110, 132, 144, 153, 154, 157, 163, 170, 178, 179, 181, 184, 186, 191, 193, 195, 204, 210, 215, 385, 390, 409, 414, 423, 425, 430, 441, 443, 447, 458, 466, 477, 479, 479, 481, 520, 520, 530, 536, 554, 558, 585, 586, 1091, 1091, 1092, 1093, 1096, 1098, 1103, 1105, 1109, 1110, 1114, 1115, 1116, 1118, 1123, 1129, 1189, 1190, 1195, 1196, 1197, 1198, 1224, 1224, 1263, 1264, 1266, 1266, 1270, 1270, 1281, 1283, 1284, 1286, 1287, 1287, 1289, 1289, 1292, 1292, 2291, 2291, 2295, 2297, 2299, 2303, 2304, 2308, 2316, 2318, 2318, 2318, 2330, 2333, 2339, 2342, 2343, 2344, 2348, 2351, 2355, 2358, 2360, 2373, 2556, 2556, 2569, 2572, 2580, 2580, 2581, 2585], "highest_longitudinal_frequency_at_gamma_cm-1": 2588, "frequencies_at_zone_boundary_cm-1": {"q = (1, 0, 0) ≡ (0, 1, 0)": [-110, -58, -11, -2, 14, 32, 45, 50, 50, 52, 58, 70, 81, 83, 87, 89, 102, 106, 139, 140, 146, 148, 159, 161, 166, 174, 177, 178, 184, 186, 192, 201, 202, 204, 216, 222, 387, 392, 424, 426, 426, 430, 430, 437, 446, 447, 461, 467, 477, 480, 481, 482, 522, 523, 531, 532, 552, 555, 585, 586, 1089, 1091, 1092, 1093, 1095, 1098, 1105, 1107, 1108, 1110, 1114, 1115, 1117, 1118, 1124, 1130, 1189, 1190, 1197, 1197, 1199, 1202, 1222, 1228, 1264, 1264, 1265, 1266, 1270, 1271, 1280, 1281, 1284, 1285, 1287, 1287, 1288, 1291, 1292, 1293, 2291, 2292, 2295, 2296, 2297, 2303, 2306, 2311, 2314, 2316, 2320, 2321, 2329, 2333, 2341, 2343, 2343, 2344, 2348, 2354, 2355, 2360, 2361, 2373, 2555, 2555, 2572, 2573, 2579, 2580, 2581, 2588], "q = (1/2, 1/2, 0)": [-106, -66, 31, 32, 38, 38, 42, 44, 44, 52, 65, 69, 81, 84, 86, 100, 111, 128, 134, 149, 157, 159, 159, 160, 162, 169, 172, 176, 178, 178, 193, 195, 201, 204, 207, 218, 397, 397, 406, 423, 431, 431, 441, 445, 446, 450, 463, 463, 464, 465, 484, 485, 519, 519, 532, 536, 554, 556, 586, 586, 1091, 1091, 1092, 1093, 1095, 1097, 1106, 1106, 1108, 1110, 1114, 1116, 1116, 1118, 1124, 1129, 1193, 1193, 1194, 1197, 1198, 1201, 1222, 1226, 1265, 1265, 1266, 1266, 1270, 1270, 1282, 1282, 1284, 1284, 1287, 1287, 1289, 1290, 1292, 1292, 2291, 2291, 2295, 2296, 2300, 2300, 2307, 2308, 2317, 2317, 2319, 2319, 2329, 2333, 2339, 2343, 2344, 2347, 2348, 2352, 2356, 2360, 2360, 2372, 2558, 2560, 2569, 2572, 2579, 2581, 2583, 2583], "q = (1/2, 1/2, 1/2)": [-89, -89, 29, 29, 39, 39, 48, 48, 59, 59, 67, 67, 69, 69, 100, 100, 117, 117, 145, 145, 152, 152, 160, 160, 166, 166, 174, 174, 178, 178, 195, 195, 202, 202, 214, 214, 398, 398, 410, 410, 436, 436, 444, 444, 446, 446, 460, 460, 467, 467, 484, 484, 520, 520, 534, 534, 555, 555, 585, 585, 1091, 1091, 1093, 1093, 1095, 1095, 1106, 1106, 1110, 1110, 1115, 1115, 1116, 1116, 1127, 1127, 1192, 1192, 1196, 1196, 1201, 1201, 1223, 1223, 1265, 1265, 1266, 1266, 1270, 1270, 1282, 1282, 1284, 1284, 1286, 1286, 1290, 1290, 1292, 1292, 2292, 2292, 2295, 2295, 2300, 2300, 2308, 2308, 2317, 2317, 2319, 2319, 2331, 2331, 2342, 2342, 2345, 2345, 2352, 2352, 2354, 2354, 2368, 2368, 2558, 2558, 2571, 2571, 2581, 2581, 2583, 2583], "q = (0, 0, 1/2)": [-89, -89, 25, 25, 28, 28, 38, 38, 42, 42, 71, 71, 83, 83, 92, 92, 103, 103, 139, 139, 152, 152, 165, 165, 174, 174, 181, 181, 185, 185, 190, 190, 198, 198, 222, 222, 388, 388, 410, 410, 427, 427, 445, 445, 447, 447, 461, 461, 478, 478, 481, 481, 520, 520, 533, 533, 557, 557, 585, 585, 1091, 1091, 1092, 1092, 1097, 1097, 1104, 1104, 1110, 1110, 1115, 1115, 1116, 1116, 1127, 1127, 1189, 1189, 1194, 1194, 1205, 1205, 1224, 1224, 1263, 1263, 1267, 1267, 1270, 1270, 1282, 1282, 1285, 1285, 1287, 1287, 1289, 1289, 1292, 1292, 2293, 2293, 2298, 2298, 2299, 2299, 2307, 2307, 2317, 2317, 2318, 2318, 2331, 2331, 2342, 2342, 2342, 2342, 2352, 2352, 2354, 2354, 2370, 2370, 2556, 2556, 2571, 2571, 2580, 2580, 2585, 2585], "q = (1, 0, 1/2) ≡ (0, 1, 1/2)": [-89, -89, 22, 22, 37, 37, 40, 40, 51, 51, 68, 68, 83, 83, 84, 84, 98, 98, 137, 137, 150, 150, 166, 166, 167, 167, 178, 178, 186, 186, 196, 196, 201, 201, 221, 221, 389, 389, 426, 426, 427, 427, 433, 433, 445, 445, 464, 464, 479, 479, 481, 481, 522, 522, 532, 532, 554, 554, 586, 586, 1091, 1091, 1092, 1092, 1096, 1096, 1106, 1106, 1109, 1109, 1115, 1115, 1116, 1116, 1128, 1128, 1189, 1189, 1198, 1198, 1200, 1200, 1224, 1224, 1264, 1264, 1266, 1266, 1271, 1271, 1281, 1281, 1285, 1285, 1287, 1287, 1290, 1290, 1293, 1293, 2292, 2292, 2295, 2295, 2299, 2299, 2310, 2310, 2315, 2315, 2320, 2320, 2331, 2331, 2342, 2342, 2343, 2343, 2352, 2352, 2354, 2354, 2370, 2370, 2555, 2555, 2572, 2572, 2579, 2579, 2585, 2585]}, "dispersion_cm-1": {"(ζ, 0, 0)": {"ζ = 0": [-100, -77, 0, 0, 0, 37, 38, 41, 52, 55, 57, 73, 79, 81, 92, 93, 110, "…", 2569, 2572, 2580, 2580, 2581, 2585], "ζ = 1/2*": [-105, -67, 29, 34, 35, 41, 41, 42, 49, 53, 60, 71, 81, 85, 86, "…", 2573, 2579, 2581, 2582, 2584], "ζ = 1": [-110, -58, -11, -2, 14, 32, 45, 49, 50, 52, 58, 70, 81, 83, 87, "…", 2573, 2579, 2580, 2581, 2588]}, "(0, ζ, 0)": {"ζ = 0": [-100, -77, 0, 0, 0, 37, 38, 39, 41, 52, 57, 73, 79, 89, 92, 93, 110, "…", 2572, 2572, 2580, 2580, 2581, 2588], "ζ = 1/2*": [-106, -68, -10, 16, 31, 35, 37, 43, 47, 52, 56, 64, 80, 86, 89, "…", 2573, 2579, 2581, 2581, 2588], "ζ = 1": [-110, -58, -11, -2, 14, 32, 45, 49, 50, 52, 58, 70, 81, 83, 87, "…", 2573, 2579, 2580, 2581, 2588]}, "(0, 0, ζ)": {"ζ = 0": [-100, -77, 0, 0, 0, 37, 39, 40, 41, 52, 57, 77, 79, 81, 92, 93, 110, "…", 2572, 2580, 2581, 2585, 2585], "ζ = 1/4*": [-97, -81, 13, 15, 24, 35, 36, 38, 40, 53, 59, 79, 79, 81, 90, "…", 2572, 2580, 2581, 2585, 2585], "ζ = 1/2": [-89, -89, 25, 25, 28, 28, 38, 38, 42, 42, 71, 71, 83, 83, 92, 92, 103, 103, 139, 139, 152, 152, 165, 165, 174, 174, 181, 181, 185, 185, "…", 2370, 2370, 2556, 2556, 2571, 2571, 2581, 2581, 2585, 2585]}}, "density_of_states": {"bin_width_cm-1": 200, "percent_of_modes": [23, 4, 17, 0, 0, 16, 15, 0, 0, 0, 0, 18, 6], "percent_imaginary": 1.5}, "mean_frequency_cm-1": null, "zero_point_energy_meV_per_atom": null, "vibrational_entropy_J_per_K_mol_atoms": null, "isochoric_heat_capacity_J_per_K_mol_atoms": null}, "structure": {"cell": {"a": 8.332, "b": 12.536, "c": 9.647}, "sites": [["K", "4a", 0, 0, 0], ["Y", "4c", 0, 0.3638, 0.25], ["B", "8f", 0, 0.2552, 0.0373], ["B", "8g", 0.2403, 0.4817, 0.25], ["H", "8f", 0, 0.2055, 0.5686], ["H", "8f", 0, 0.3516, 0.013], ["H", "8g", 0.1456, 0.04, 0.25], ["H", "8g", 0.2206, 0.8868, 0.25], ["H", "16h", 0.1192, 0.2367, 0.11], ["H", "16h", 0.1561, 0.4971, 0.1473]], "relaxed_in": "r²SCAN", "starting_structure": "a calculated one from the Materials Project"}, "ground_state": {"method": "r²SCAN", "program": "our DFT code", "energy_above_hull_meV_per_atom": 6, "magnetic_order": "none"}, "notes_on_the_results": {"notes": ["There are imaginary modes at 6 of the 6 wavevectors that were calculated. The lowest calculated mode is 110i cm⁻¹ at the zone-boundary point q = (1, 0, 0) ≡ (0, 1, 0). It has 99% of its kinetic energy on H. H moves furthest. So the crystal would distort at 0 K, unless zero-point motion prevents it. Heat can make such a structure stable, which harmonic phonons can't show.", "The sums over the modes don't count as values, since they need every mode to be real. With every imaginary mode, which is 1.5% of all, taken as a real one of the same size, the sums over the zone give a mean frequency of 1061 cm⁻¹, a zero-point energy of 197.4 meV per atom, and at 298 K an entropy of 13.6 and a heat capacity of 10.4 J/(K·mol of atoms). The lowest gap in the spectrum runs from 226 to 385 cm⁻¹."]}, "run_times": {"this_property": ["Our DFT code, r²SCAN single point (44 atoms, 32 k-points): 19 s on 4 vCPUs (AMD EPYC).", "Our DFT code, r²SCAN single point, 172 runs: from 5 s (44 atoms, 32 k-points) to 23 s (88 atoms, 16 k-points) on 16 vCPUs (AMD EPYC), summing to 44 min.", "Our DFT code, r²SCAN DFPT permittivity and Born charges with their ground state (44 atoms, 3×3×3 k-mesh, further k-points of its own for the field's response): 13 s on 16 vCPUs (AMD EPYC).", "phonopy, phonon spectrum and thermal properties from given force constants (44 atoms): 31 s on 4 vCPUs (Intel Xeon).", "phonopy, phonon density of states from given force constants (44 atoms): 5 s on 4 vCPUs (Intel Xeon).", "phonopy, phonon dispersion from given force constants (44 atoms): 4 s on 4 vCPUs (Intel Xeon).", "Together these used 12 vCPU-hours."]}}